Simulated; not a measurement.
{"formula": "Zr9Mo4Rh", "space_group": "P6_3/mmc", "property": "relaxed structure and formation energy", "method": {"name": "r²SCAN", "program": "dft", "known_error": "On alloys and other crystals with few anions or none in our tests, it missed measured formation enthalpies by 0.05 eV per atom and volumes by 1.5% on average. Its competing phases and elements may have used any of our builds. Put on one zero, their energies agreed within 0.13 meV per atom in nine of ten, but about one magnetic run in fifty ended in another state."}, "notes": ["A learned potential took the relaxation's first steps, and DFT finished it. No distortion of lower symmetry was looked for, except any that an order of spins or orbitals brings, so the crystal may be unstable against one.", "The hull is built from a list of measured and predicted phases of these elements, in the same method. Most of those were relaxed by a learned potential and then loosely by DFT, which in a few left the potential's cell as it was.", "In our tests the cohesive energies of 22 transition metals missed by 0.4 eV per atom on average, and a compound carries its elements' errors in proportion.", "The states at the Fermi level are averaged over about 0.1 eV.", "A label such as Zr1 counts that element's sites, in the structure's order.", "The formation energy is relative to ω-Zr (lower in r²SCAN than its usual form), bcc Mo and fcc Rh.", "Our list of phases has no other structure of this formula, so none was compared."], "structure": {"cell": {"a": 8.859, "c": 8.45}, "sites": [["Zr", "6h", 0.5434, 0.0868, 0.25], ["Zr", "12k", 0.1979, 0.3958, 0.0543], ["Mo", "2a", 0, 0, 0], ["Mo", "6h", 0.8907, 0.7814, 0.25], ["Rh", "2c", "1/3", "2/3", 0.25]], "relaxed_in": "r²SCAN", "before_relaxation": {"source": "a guess, made by putting other elements into another crystal's structure, and relaxing or resizing it with learned potentials", "space_group": "P6_3/mmc", "cell": {"a": 8.85, "c": 8.492}, "sites": [["Zr", "6h", 0.5432, 0.0864, 0.25], ["Zr", "12k", 0.1978, 0.3956, 0.0548], ["Mo", "2a", 0, 0, 0], ["Mo", "6h", 0.8906, 0.7812, 0.25], ["Rh", "2c", "1/3", "2/3", 0.25]]}}, "values": {"formation_energy_eV_per_atom": -0.176, "energy_above_hull_meV_per_atom": 6, "cohesive_energy_eV_per_atom": 5.83, "band_gap_eV": 0.0, "states_at_fermi_level_per_eV_per_atom": 0.89, "unenhanced_sommerfeld_coefficient_mJ_per_K2_per_mol_of_atoms": 2.1, "density_g_per_cm3": 7.56, "volume_Å3_per_atom": 20.51, "magnetic_order": "none", "dimensions_of_bonding": 3, "is_polar": false, "nearest_neighbours_Å": {"Zr–Rh": 2.66, "Mo–Mo": 2.7, "Zr–Mo": 2.91}, "neighbours": {"Zr1": "2 Mo at 2.98 Å, 1 Rh at 3.22 Å and 10 Zr (4 at 3.25 and 6 at 3.28 Å)", "Zr2": "1 Rh at 2.66 Å, 4 Mo (1 at 2.91, 1 at 3.07 and 2 at 3.11 Å) and 9 Zr at 3.17 to 3.60 Å", "Mo1": "6 Mo at 2.70 Å and 6 Zr at 3.07 Å [icosahedron]", "Mo2": "4 Mo (2 at 2.70 and 2 at 2.91 Å) and 8 Zr (2 at 2.91, 2 at 2.98 and 4 at 3.11 Å) [icosahedron]", "Rh": "9 Zr (6 at 2.66 and 3 at 3.22 Å)"}, "lowest_mixture_of_other_formulas": [{"formula": "ZrMo2", "space_group": "Fd-3m", "share_of_atoms": 0.429, "formation_energy_eV_per_atom": -0.13, "structure_is_from": "the Materials Project"}, {"formula": "Zr", "share_of_atoms": 0.333}, {"formula": "Zr7Rh3", "space_group": "P6_3mc", "share_of_atoms": 0.238, "formation_energy_eV_per_atom": -0.532, "structure_is_from": "Alexandria"}], "energy_above_that_mixture_meV_per_atom": 6}, "notes_on_the_results": {"notes": ["The relaxed crystal is itself among the listed phases, one built by analogy with a form of Zr₉Mo₄Co.", "No lower state came from starting with parallel or opposed spins."]}, "run_times": {"relaxation_and_ground_state": ["The learned potential PET-MAD, first guess at the structure, which DFT may not use (28 atoms): 10 s on 4 vCPUs (AMD EPYC).", "r²SCAN single point, 3 runs (28 atoms): from 30 s (96 k-points, light settings) to 56 s (3×3×3 k-mesh, spin-polarised) on 4 vCPUs (Intel Xeon), summing to 2.0 min.", "r²SCAN single point, 19 runs: from 10 s (28 atoms, 80 k-points, spin-polarised, light settings) to 2.1 min (56 atoms, 48 k-points, spin-polarised, light settings) on 16 vCPUs, summing to 14 min.", "r²SCAN relaxation (28 atoms, 5×5×5 k-mesh, 5 steps): 30 s on 16 vCPUs (Intel Xeon).", "r²SCAN single point with band energies (28 atoms, 5×5×5 k-mesh, bands at 58 k-points): 17 s on 16 vCPUs (AMD EPYC).", "Together these used 4.0 vCPU-hours."]}}